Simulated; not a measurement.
{"formula": "Cs2RuCl2F4", "space_group": "Fmmm", "property": "effective masses", "method": {"name": "r²SCAN without spin–orbit coupling or phonons, as the bare bands' conductivity masses, averaged over each edge's carriers at 300 K", "program": "The DFT code and BoltzTraP2 26.3.1"}, "notes": ["A carrier's mass is the harmonic mean over directions.", "The distance to the next band is the least at one k-point, among the states within 0.1 eV of the edge.", "The moments are held in their order, which a real crystal may have lost at 300 K. Another order, even of nearly the same energy, can halve or double a heavy mass.", "Values are capped at 50 mₑ. A heavier mass is only rough, and the interpolation's noise can make it far too light.", "The remaining notes are on the crystal's structure and ground state.", "r²SCAN can choose the wrong magnetic order, or give one to a crystal that really has none."], "caution": "Some of these results are doubtful; see the notes after them.", "structure": {"cell": {"a": 8.482, "b": 9.594, "c": 10.293}, "sites": [["Cs", "8f", 0.25, 0.25, 0.25], ["Ru", "4a", 0, 0, 0], ["Cl", "8g", 0.2761, 0, 0], ["F", "8h", 0, 0.1973, 0], ["F", "8i", 0, 0, 0.1904]], "relaxed_in": "r²SCAN", "starting_structure": "a calculated one from the Alexandria database"}, "values": {"electron_mass_mₑ": "over 50", "electron_masses_by_direction_mₑ": {"along a": 27, "along b": "over 50", "along c": "over 50"}, "electron_density_of_states_mass_mₑ": 19, "effective_density_of_conduction_states_at_300_K_per_cm3": 2e+21, "distance_to_the_next_conduction_band_of_its_spin_eV": 0.27, "hole_mass_mₑ": 8.4, "hole_masses_by_direction_mₑ": {"along a": 5.5, "along c": 5.7, "along b": "over 50"}, "hole_density_of_states_mass_mₑ": 7.1, "effective_density_of_valence_states_at_300_K_per_cm3": 4.7e+20, "distance_to_the_next_valence_band_of_its_spin_eV": 0.64}, "ground_state": {"method": "r²SCAN", "program": "dft", "energy_above_hull_meV_per_atom": 9, "magnetic_order": "antiferromagnetic"}, "notes_on_the_results": {"notes": ["Electrons: 26.7 mₑ along a, 74 along b and 170 along c, with a harmonic mean of 53. Their density-of-states mass, with all bands and valleys, is 18.8 mₑ. At the edge's own wavevector, the next band of its spin lies 0.32 eV higher. Among the states within 0.1 eV of the edge, that vertical distance falls to about 0.27 eV.", "Holes: 5.51 mₑ along a, 5.74 along c and 3000 along b, with a harmonic mean of 8.43. Their density-of-states mass, with all bands and valleys, is 7.06 mₑ. At the edge's own wavevector, the next band of its spin lies 0.64 eV lower. Among the states within 0.1 eV of the edge, that vertical distance is no smaller.", "The gap of these bands, 0.62 eV, is well under HSE06's, 2.25, so their edges may be other states than the real ones, or have other shapes.", "The magnetic cell is twice as large as the crystal's primitive cell. That folds the bands, so the next band can be the same one, brought from another wavevector.", "The remaining notes are on the crystal's structure and ground state.", "The crystal's relaxation began in space group I4/mmm with 9 atoms in the primitive cell, and didn't keep that symmetry.", "Without a U, the gap in r²SCAN of a compound with moments on an open d shell can be several times too narrow.", "The ground state leaves out spin–orbit coupling, which is strong on Ru, and can change or remove the moments, and with them the order and any gap."], "on_the_method": {"known_error": "We have no test on magnets or on bands as narrow as its electrons' and holes', whose masses depend strongly on the functional, and whose real carriers often hop as small polarons."}}, "run_times": {"this_property": ["r²SCAN single point with band energies, 5 runs (18 atoms, 108 k-points, spin-polarised): from 12 s (bands at 1 k-point) to 91 s (bands at 320 k-points) on 16 vCPUs, summing to 3.3 min.", "BoltzTraP2, band interpolation and Boltzmann transport (18 atoms, 6 bands, 78 irreducible k-points): 3 s on 4 vCPUs (AMD EPYC).", "Together these used 52 vCPU-minutes."]}}